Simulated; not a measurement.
{"formula": "GaAl2Sb3", "space_group": "Cc", "property": "point defect", "of": {"defect": "interstitial Al"}, "method": {"name": "r²SCAN+rVV10 supercell at one k-point, searched from several starting structures in PBEsol, corrected for its size, and set against HSE06's band edges", "program": "VASP 6.6.1, with our DFT code for the band edges and the permittivity, and pydefect 0.10.1 for the correction", "known_error": "This sort of defect wasn't checked systematically, but donors' levels deeper than 0.1 eV were 0.4 eV from measured ones on average, and anion vacancies' 0.6 eV; formation energies were 0.5 eV off for Schottky and Frenkel pairs, nearly all in halides, and a like calculation of neutral oxygen vacancies was 0.8 eV off."}, "notes": ["Charges from +3 to +1 were calculated, in a supercell of 48 atoms whose images lie 11.5 Å apart. There, at one mean-value k-point, away from Γ, VASP relaxed 16 defect structures with PBEsol, and then, with r²SCAN+rVV10, the best at each charge that the defect held. A relaxation stops, often at its first step in the second functional, once it is predicted to gain under 4 meV more in the first or 8 meV in the second, and that gain is counted. One that runs out of steps may have up to 50 meV left. The size correction (after Kumagai and Oba) uses a static permittivity of 12.7 to 12.8 by axis.", "The remaining notes are on the crystal's structure and ground state.", "The gap in r²SCAN+rVV10 is typically 20 to 30% too narrow, by our tests.", "With spin–orbit coupling a gap in r²SCAN+rVV10 is usually too narrow, so it needn't be nearer the real one than the gap without."], "caution": "Some of these results are doubtful; see the notes after them.", "structure": {"cell": {"a": 7.518, "b": 13.024, "c": 7.519, "beta": 109.38}, "sites": [["Ga", "4a", 0, 0.0828, 0], ["Al", "4a", -0.0003, 0.2496, 0.5], ["Al", "4a", 0.0005, 0.4165, 1.0003], ["Sb", "4a", 0.1244, 0.0826, 0.3736], ["Sb", "4a", 0.1244, 0.2489, 0.8752], ["Sb", "4a", 0.1266, 0.4166, 0.3756]], "relaxed_in": "r²SCAN+rVV10", "starting_structure": "a calculated one from the Alexandria database"}, "values": {"host_band_gap_eV": 1.58, "stable_charges": [1, 0], "further_charges_may_be_stable": true, "transition_levels": [{"charges": "+1/0", "above_valence_band_eV": 1.57, "below_conduction_band_eV": 0.02, "kind": "shallow donor"}], "formation_energy_with_fermi_level_at_valence_band_top_eV": {"+2": 1.8, "+1": 0.98, "0": 2.54}, "formation_energy_with_fermi_level_in_mid_gap_eV": 1.77, "growth_for_these_energies": {"favours_the_defect": "most", "chemical_potentials_from_elements_at_0_K_eV": {"Al": -0.06}, "in_equilibrium_with": ["elemental Ga", "solid AlSb from the Materials Project"]}, "opposite_growth": {"chemical_potentials_from_elements_at_0_K_eV": {"Al": -0.47}, "in_equilibrium_with": ["elemental Sb", "solid GaSb from the Materials Project"], "adds_to_formation_energy_eV": 0.41}}, "ground_state": {"method": "r²SCAN+rVV10", "program": "our DFT code", "energy_above_hull_meV_per_atom": 3, "magnetic_order": "none"}, "notes_on_the_results": {"notes": ["Aligned by the mean electrostatic potential, HSE06's valence-band top lies 0.18 eV below r²SCAN+rVV10's, and its conduction-band bottom 0.15 eV above r²SCAN+rVV10's, whose gap is 1.25 eV with the supercell's settings. These values leave out spin–orbit coupling, which narrows the ground state's gap by 0.21 eV. Unless it is said below, a deep level stays put while those edges move, so its depth changes by that edge's shift.", "The level (+1/0) is shallow: no supercell had that charge, and a hydrogen-like model with a calculated band mass of 0.2 free-electron masses binds it by roughly 0.017 eV.", "At a charge of +1, it has 4 Sb at 2.63 to 2.73 Å and 1 Ga at 2.78 Å, and one Ga atom has moved 2.6 Å away from it.", "These energies put the crystal 3 meV per atom above its competing phases of other formulas, which is within the functional's error, so it is taken as level with them, which narrows the chemical potentials' range or fixes them. From its element at 0 K, whatever else that would form, it costs 0.06 eV less.", "No run was made at a charge of 0, so a deeper state there isn't ruled out. No run was made at a negative charge, since the search stops where PBEsol shows no level of the defect's own for more electrons, so such a state isn't ruled out. At charges of +3 and +1, five of the structures began with this Al exchanged with a nearby Ga. Low-lying results were relaxed at neighbouring charges too. The promising ones were relaxed with r²SCAN+rVV10 too, and were to count only where they lay over 0.05 eV below the best other structure. In VASP's runs with r²SCAN+rVV10, those led to a lower structure than the rest of the search did, by 0.60 eV at +1. At +1 this Al has taken the place of one Ga, and lies 0.17 Å from that site. So the defect is there really Al on Ga's site, with an interstitial Ga 2.78 Å away. At +1 that Ga has 4 Al at 2.78 Å and 6 Sb at 3.06 to 3.15 Å. No barrier between the forms was calculated, so a higher one may persist, with other levels. With a shallow or a trapped carrier, the defect keeps the form that it has at the charge which binds that carrier. The distortions that might trap a carrier at +1 were sought only on the Al and the atoms nearest it, which needn't include the displaced Ga. Once this Al has the site of one Ga, and that atom lies about 4.8 Å away or more, the two are taken as separate defects, and aren't counted here. Those may together cost less.", "With the Fermi level at the valence-band top, the formation energy is 2.26 eV at a charge of +3. By these runs that charge is never stable, and in a larger cell the defect may not keep it.", "At a charge of +2, where it isn't stable, the last carriers may be the band's own, which only so small a cell holds near the defect. Only its likeliest places were calculated, so a lower one may have been missed. Only the nearest neighbours are listed, so longer bonds may be left out."]}, "run_times": {"this_property": ["Our DFT code, r²SCAN single point, 2 runs (12 atoms): 10 s (3×3×3 k-mesh) and 43 s (5×5×5 k-mesh) on 4 vCPUs.", "Our DFT code, r²SCAN single point with band energies (12 atoms, 3×3×3 k-mesh, bands at 76 k-points): 12 s on 16 vCPUs (Intel Xeon).", "Our DFT code, r²SCAN single point with band energies, 4 runs (12 atoms): from 11 s (3×3×3 k-mesh, bands at 9 k-points) to 20 s (4×4×4 k-mesh, bands at 4 k-points) on 4 vCPUs (AMD EPYC), summing to 67 s.", "Our DFT code, HSE06 single point with band energies (12 atoms, 36 k-points, bands at 2 k-points): 2.2 min on 16 vCPUs (AMD EPYC).", "Our DFT code, r²SCAN DFPT Γ-point phonons, permittivity and Born charges with their ground state (12 atoms, 4×4×4 k-mesh, 6×6×6 k-mesh for the density and further k-points of its own for the field's response): 4.3 min on 16 vCPUs (AMD EPYC).", "pydefect, finite-size charge corrections, 20 runs: 2 to 3 s each on 4 vCPUs, summing to 42 s.", "Its runs, timed or not, include those on the perfect crystal, and any on an element, but not those behind its hull of competing phases."]}}